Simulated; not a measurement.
{"formula": "Y3Pd4Zn2", "space_group": "C2/m", "property": "plasma frequency and Fermi velocity", "method": {"name": "r²SCAN", "program": "The DFT code and BoltzTraP2 26.3.1", "known_error": "In our tests on 28 metals, its plasma frequencies missed the measured ones by 13% in the median and were mostly too high, most of all in the magnets Fe and FeSn, at 1.7 and 2.6 times the measured."}, "notes": ["BoltzTraP2 interpolated the bands from 2482 irreducible k-points. The sums over the Fermi surface are at 300 K, without spin–orbit coupling. The plasma frequency is Drude's, unscreened. All electrons are taken to have one mean free path λ, which isn't calculated. Correlations that make electrons heavier are left out."], "structure": {"cell": {"a": 10.754, "b": 4.27, "c": 8.593, "beta": 114.99}, "sites": [["Y", "2a", 0, 0, 0], ["Y", "4i", 0.359, 0, 0.3069], ["Pd", "4i", 0.0837, 0, 0.4143], ["Pd", "4i", 0.2865, 0, 0.9306], ["Zn", "4i", 0.3409, 0, 0.673]], "relaxed_in": "r²SCAN", "starting_structure": "a calculated one from the Alexandria database"}, "values": {"plasma_frequency_eV": 3.9, "rms_fermi_velocity_1e5_m_per_s": 4.59, "resistivity_times_mean_free_path_1e-16_ohm_m2": 15.8, "lowest_plasma_frequency_eV": 3.23, "highest_plasma_frequency_eV": 4.51, "resistivity_times_mean_free_path_along_best_axis_1e-16_ohm_m2": 12.1, "resistivity_times_mean_free_path_along_worst_axis_1e-16_ohm_m2": 22.7}, "ground_state": {"method": "r²SCAN", "program": "dft", "energy_above_hull_meV_per_atom": 46, "magnetic_order": "none"}, "notes_on_the_results": {"notes": ["The plasma frequency is 4.51 eV along b, 3.86 at 7° from c and 3.23 at 7° from the normal to the bc plane, with a root mean square of 3.90. On their own k-mesh, these sums have 0.55 states per eV and atom at the Fermi level.", "The resistivity times λ is 12.1 × 10⁻¹⁶ Ω m² along b, 15.7 at 7° from c and 22.7 at 7° from the normal to the bc plane, with a harmonic mean of 15.8."]}, "run_times": {"this_property": ["r²SCAN single point with band energies, 8 runs (9 atoms, 240 k-points): from 12 s (bands at 124 k-points) to 33 s (bands at 1,241 k-points) on 16 vCPUs (AMD EPYC), summing to 2.8 min.", "BoltzTraP2, band interpolation and Boltzmann transport, 4 runs (9 atoms): from 3 s (7 bands, 124 irreducible k-points) to 27 s (7 bands, 2,482 irreducible k-points) on 4 vCPUs (Intel Xeon), summing to 39 s.", "Together these used 48 vCPU-minutes."]}}